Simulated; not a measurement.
{"formula": "CaPdAs", "space_group": "Pnma", "property": "relaxed structure and formation energy", "method": {"name": "r²SCAN", "program": "dft", "known_error": "On compounds other than oxides and halides in our tests, it missed measured formation enthalpies by 0.06 eV per atom and volumes by 1.6% on average. Its competing phases and elements may have used any of our builds. Put on one zero, their energies agreed within 0.13 meV per atom in nine of ten, but about one magnetic run in fifty ended in another state."}, "notes": ["A learned potential took the relaxation's first steps, and DFT finished it. No distortion of lower symmetry was looked for, except any that an order of spins or orbitals brings, so the crystal may be unstable against one.", "The hull is built from a list of measured and predicted phases of these elements, in the same method. Most of those were relaxed by a learned potential and then loosely by DFT, which in a few left the potential's cell as it was.", "In our tests the cohesive energies of 22 transition metals missed by 0.4 eV per atom on average, and a compound carries its elements' errors in proportion.", "A label such as Ca1 counts that element's sites, in the structure's order.", "The formation energy is relative to fcc Ca, fcc Pd (ferromagnetic in r²SCAN, unlike the real metal; the moments lower that metal by about 10 meV per Pd atom) and black As (not its usual form).", "The relaxed crystal is itself among the listed phases, one from the Materials Project."], "caution": "Some of these results are doubtful; see the notes after them.", "structure": {"cell": {"a": 7.166, "b": 8.644, "c": 16.674}, "sites": [["Ca", "8d", 0.234, 0.0082, 0.1882], ["Ca", "8d", 0.2487, 0.0205, 0.4385], ["Pd", "4c", 0.3917, 0.25, 0.3079], ["Pd", "4c", 0.3948, 0.25, 0.8328], ["Pd", "4c", 0.4055, 0.25, 0.039], ["Pd", "4c", 0.4836, 0.25, 0.5704], ["As", "4c", 0.0502, 0.25, 0.3223], ["As", "4c", 0.0714, 0.25, 0.7905], ["As", "4c", 0.0763, 0.25, 0.0706], ["As", "4c", 0.1409, 0.25, 0.5664]], "relaxed_in": "r²SCAN", "before_relaxation": {"source": "a calculated one from the Materials Project", "space_group": "Pnma", "cell": {"a": 7.16, "b": 8.672, "c": 16.694}, "sites": [["Ca", "8d", 0.2344, 0.0081, 0.1882], ["Ca", "8d", 0.2484, 0.0206, 0.4389], ["Pd", "4c", 0.3924, 0.25, 0.3081], ["Pd", "4c", 0.3942, 0.25, 0.8328], ["Pd", "4c", 0.4062, 0.25, 0.0389], ["Pd", "4c", 0.484, 0.25, 0.5707], ["As", "4c", 0.0505, 0.25, 0.3222], ["As", "4c", 0.0707, 0.25, 0.7903], ["As", "4c", 0.0767, 0.25, 0.0705], ["As", "4c", 0.141, 0.25, 0.5667]]}}, "values": {"formation_energy_eV_per_atom": -1.053, "energy_above_hull_meV_per_atom": 0, "cohesive_energy_eV_per_atom": 4.07, "band_gap_eV": 0.24, "gap_is_direct": false, "least_direct_gap_eV": 0.39, "density_g_per_cm3": 5.7, "volume_Å3_per_atom": 21.52, "magnetic_order": "none", "dimensions_of_bonding": 3, "is_polar": false, "nearest_neighbours_Å": {"Pd–As": 2.4, "Ca–As": 3.01}, "neighbours": {"Ca1": "6 As at 3.08 to 3.33 Å and 2 Pd at 3.10 and 3.22 Å [CaAs₆ octahedron, angles 74 to 107°]", "Ca2": "4 As at 3.01 to 3.45 Å and 6 Pd at 3.03 to 3.41 Å [2 more As at 3.64 Å]", "Pd1": "3 As (1 at 2.42, 1 at 2.45 and 1 at 2.46 Å) and 4 Ca (2 at 3.10 and 2 at 3.12 Å) [PdAs₃ trigonal plane]", "Pd2 and Pd4": "3 As at 2.40 to 2.46 Å and 2 Ca at 3.03 to 3.10 Å [PdAs₃, flat, with angles of 102 to 153°]", "Pd3": "3 As (1 at 2.42, 1 at 2.44 and 1 at 2.53 Å) and 2 Ca at 3.08 Å [PdAs₃, flat, with angles of 102, 112 and 146°]", "As1": "3 Pd (1 at 2.45, 1 at 2.46 and 1 at 2.53 Å) and 6 Ca (2 at 3.09, 2 at 3.12 and 2 at 3.33 Å)", "As2": "3 Pd (1 at 2.40, 1 at 2.41 and 1 at 2.42 Å) and 4 Ca (2 at 3.14 and 2 at 3.15 Å)", "As3": "3 Pd (2 at 2.42 and 1 at 2.44 Å) and 6 Ca (4 at 3.08 and 2 at 3.45 Å)", "As4": "3 Pd (2 at 2.44 and 1 at 2.46 Å) and 4 Ca (2 at 3.01 and 2 at 3.15 Å)"}, "shortest_distances_of_other_pairs_Å": {"Pd–Pd": 3.36, "Ca–Ca": 3.97}, "lowest_mixture_of_other_formulas": [{"formula": "Ca5Pd6As6", "space_group": "Pmma", "share_of_atoms": 0.63, "formation_energy_eV_per_atom": -0.997, "structure_is_by_analogy": true}, {"formula": "Ca3PdAs2", "space_group": "Pnma", "share_of_atoms": 0.222, "formation_energy_eV_per_atom": -1.222, "structure_is_from": "Alexandria"}, {"formula": "CaPd2As", "space_group": "Pnma", "share_of_atoms": 0.148, "formation_energy_eV_per_atom": -0.866, "structure_is_from": "Alexandria"}], "energy_above_that_mixture_meV_per_atom": -26}, "notes_on_the_results": {"notes": ["With a gap as narrow as this crystal's, r²SCAN can put the wrong valley lowest, as it does in Ge.", "Through its 6 As, Ca1 shares faces with 2 Ca, edges with 3 Ca and 6 Pd, and corners with 12 Ca (Ca–As–Ca 81 to 151°) and 6 Pd. Through its 4 As, Ca2 shares a face with 1 Ca, edges with 2 Ca and 3 Pd, and corners with 11 Ca (Ca–As–Ca 81 to 148°) and 6 Pd. Through its 3 As, each Pd shares edges with 4 to 6 Ca, and corners with 4 to 8 Ca and 6 Pd (Pd–As–Pd 88 to 139°).", "Another structure of this formula, one built by analogy with a form of BaPdAs, in space group P-6m2, lies 4 meV per atom below the crystal, which counts as a tie, and its volume is about 2% smaller.", "No moments survive from a start with parallel spins.", "The band gap is indirect, from a point near k = (0.31, 0, 0) to the zone-boundary point k = (0.5, 0, 0.5). At their nearest, the two edges' k-points lie 0.25 Å⁻¹ apart. The least direct gap lies at a point near k = (0.33, 0, 0.3). Here k is in the reciprocal axes of the conventional cell.", "In r²SCAN, a gap as narrow as this crystal's is often half the real one, or less."]}, "run_times": {"relaxation_and_ground_state": ["The learned potential PET-MAD, first guess at the structure, which DFT may not use (48 atoms): 14 s on 4 vCPUs (AMD EPYC).", "r²SCAN single point, 4 runs (48 atoms): from 21 s (12 k-points, spin-polarised, light settings) to 42 s (64 k-points) on 16 vCPUs (AMD EPYC), summing to 1.9 min.", "r²SCAN single point (48 atoms, 12 k-points, light settings): 24 s on 4 vCPUs (AMD EPYC).", "r²SCAN relaxation (48 atoms, 24 k-points, 7 steps): 54 s on 16 vCPUs (AMD EPYC).", "r²SCAN single point with band energies, 5 runs (48 atoms, 24 k-points): from 28 s (bands at 10 k-points) to 92 s (bands at 48 k-points) on 16 vCPUs, summing to 3.7 min.", "Together these used 1.8 vCPU-hours."]}}